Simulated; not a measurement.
{"formula": "V0.75Ti2.25O5", "space_group": "P-1", "property": "random alloy", "of": {"alloy": "(V1-xTix)3O5", "x": 0.75}, "method": {"name": "r²SCAN+U (U = 1.4 eV on Ti and 1 eV on V) on a special quasirandom cell of 64 atoms, at 0 K and without the entropy of mixing; the gap is HSE06's without spin–orbit coupling, from that cell's highest filled level to its lowest empty one", "program": "The DFT code, and icet 4.0 for the arrangement", "known_error": "In our tests on seven magnetic oxides of Ti or V, HSE06's gap was 0.9 to 2.2 eV wider than the measured one."}, "notes": ["The gap is that of one small arrangement, whose outermost levels may lie on a few atoms, so it can differ in a larger cell.", "HSE06 can hold up the moments of an open d shell, and open a false gap in a compound that is really a metal, or make a real gap far too wide.", "r²SCAN+U can choose the wrong magnetic order for an end member, or give one to a crystal that really has none.", "The distances are means over each shared site's 6 nearest atoms.", "V could take 4 kinds of site, and which it prefers wasn't sought.", "The formation energy is relative to Ti's fitted energy, V's fitted energy and O₂'s fitted energy.", "The TiO₂ on the hull lies 8 meV per atom below its usual form, which is in space group P4_2/mnm (COD 9001681)."], "caution": "Some of these results are doubtful; see the notes after them.", "structure": {"cell": {"a": 5.113, "b": 5.696, "c": 7.099, "alpha": 109.01, "beta": 89.98, "gamma": 116.65}, "sites": [[{"V": 0.25, "Ti": 0.75}, "1a", 0, 0, 0], [{"V": 0.25, "Ti": 0.75}, "1b", 0, 0, 0.5], [{"V": 0.25, "Ti": 0.75}, "2i", 0.3659, 0.7361, 0.2801], [{"V": 0.25, "Ti": 0.75}, "2i", 0.372, 0.7388, 0.7805], ["O", "2i", 0.0339, 0.382, 0.1582], ["O", "2i", 0.1979, 0.9982, 0.25], ["O", "2i", 0.2626, 0.8346, 0.5535], ["O", "2i", 0.3518, 0.3785, 0.6585], ["O", "2i", 0.4265, 0.1629, 0.9433]], "relaxed_in": "r²SCAN+U", "starting_structure": "one between the relaxed V3O5 and Ti3O5, both begun in the structure of V3O5, which is a calculated one from the Materials Project"}, "values": {"band_gap_eV": 0.59, "mixing_energy_meV_per_atom": -30.9, "interaction_parameter_eV_per_shared_site": -0.44, "formation_energy_eV_per_atom": -3.065, "net_spin_moment_μB_per_atom": 0.34, "mean_sizes_of_spin_moments_in_atomic_spheres_μB": {"Ti": 0.32, "V": 1.76}, "density_g_per_cm3": 4.36, "volume_Å3_per_atom": 10.76, "volume_above_vegards_law_percent": 0.1, "mean_nearest_neighbour_distances_Å": {"V–O": 2.07, "Ti–O": 2.02}}, "ground_state": {"method": "r²SCAN+U", "program": "dft", "energy_above_hull_meV_per_atom": 30}, "notes_on_the_results": {"notes": ["Those differ slightly, which adds to the error of any difference between the runs, and can by itself fail a check.", "Among measured and predicted phases the hull is of TiVO3 (R-3), TiO2 (I4_1/amd) and Ti3O5 (Cmc2_1), and lies 61 meV per atom below the end members in this structure, from which the mixing energy is taken.", "The cell's spins were started in the ferromagnetic order that was found for Ti3O5, but any on V as they lie in V3O5, with its ions' orbitals filled as in the end members. No other start was tried, so a lower state may exist, and a real alloy's spins may be disordered. The mixing energy is taken from each end member's own lowest state, which for V3O5 is ferromagnetic.", "Ti3O5 has no spin on some or all of the sites of V, whose spins were started all parallel, which needn't be their own order.", "A U can give moments to a compound with one d electron that really has none, as it does the metal SrVO₃, and VO₂, whose ions really pair. An end member here has similarly small moments, so the alloy's values may share that doubt.", "The structure is the supercell's average, in V3O5's symmetry, and the atoms lie up to 0.13 Å from its sites. A learned potential took the relaxation's first steps, and DFT finished it.", "The Ti₃O₅ on the hull lies 24 meV per atom below a measured form, which is in space group C2/m (COD 2310725)."]}, "run_times": {"this_property": ["r²SCAN+U single point, 9 runs: from 11 s (16 atoms, 60 k-points, spin-polarised) to 3.4 min (32 atoms, 120 k-points, spin-polarised) on 4 vCPUs, summing to 9.1 min.", "r²SCAN+U single point, 65 runs: from 7 s (16 atoms, 200 k-points, spin-polarised, light settings) to 1.7 min (32 atoms, 120 k-points, spin-polarised, light settings) on 16 vCPUs, summing to 24 min.", "r²SCAN+U single point, 2 runs (16 atoms, spin-polarised): 3 s (280 k-points) and 4 s (384 k-points) on one H100 GPU.", "r²SCAN+U search for the lowest filling of the orbitals, 4 runs (spin-polarised, light settings): from 27 s (16 atoms, 18 k-points) to 7.9 min (32 atoms, 8 k-points) on 4 vCPUs, summing to 12 min.", "r²SCAN+U search for the lowest filling of the orbitals (32 atoms, 12 k-points, spin-polarised, light settings): 17 s on 16 vCPUs (AMD EPYC).", "r²SCAN+U relaxation, 5 runs (spin-polarised): from 4 s (16 atoms, 280 k-points, 2 steps) to 7 s (32 atoms, 60 k-points, 9 steps) on one H100 GPU, summing to 30 s.", "r²SCAN+U relaxation, 8 runs (spin-polarised): from 15 s (16 atoms, 252 k-points, 2 steps) to 88 s (32 atoms, 60 k-points, 13 steps) on 16 vCPUs (AMD EPYC), summing to 6.8 min.", "r²SCAN+U single point with band energies, 2 runs (16 atoms, 280 k-points, spin-polarised): 15 s (bands at 45 k-points) and 29 s (bands at 437 k-points) on 16 vCPUs (AMD EPYC).", "r²SCAN+U single point with band energies (16 atoms, 280 k-points, bands at 60 k-points, spin-polarised): 4 s on one H100 GPU.", "The learned potential PET-MAD, first guess at the structure, which DFT may not use (32 atoms): 20 s on 4 vCPUs (AMD EPYC).", "r²SCAN+U single point, 73 runs: from 6 s (32 atoms, 18 k-points, spin-polarised, light settings) to 26 min (64 atoms, 160 k-points, spin-polarised) on 16 vCPUs, summing to 94 min.", "r²SCAN+U relaxation, 3 runs (32 atoms, 120 k-points): from 97 s (10 steps) to 2.7 min (spin-polarised, 11 steps) on 16 vCPUs (Intel Xeon), summing to 6.6 min.", "r²SCAN+U single point, 5 runs (spin-polarised, light settings): from 50 s to 2.6 min (both of those: 32 atoms, 90 k-points) on 16 vCPUs (Intel Xeon), summing to 9.2 min.", "r²SCAN+U single point with band energies, 5 runs (spin-polarised): from 16 s (16 atoms, 252 k-points, bands at 38 k-points) to 34 min (64 atoms, 160 k-points, bands at 147 k-points) on 16 vCPUs, summing to 78 min.", "The learned potential PET-OMat, relaxations of the shaken end members, with the choice of their supercell (64 atoms): 28 s on 4 vCPUs (AMD EPYC).", "icet and the learned potential PET-OMat, search for a special quasirandom structure, and its relaxation to start DFT from (64 atoms): 39 s on 4 vCPUs (AMD EPYC).", "r²SCAN+U relaxation, unconverged, 2 runs (64 atoms, 75 k-points, spin-polarised, 6 steps): 2.4 to 3.2 h each on 16 vCPUs (Intel Xeon).", "r²SCAN+U relaxation (64 atoms, 75 k-points, spin-polarised, 6 steps): 2.3 h on 16 vCPUs (Intel Xeon).", "HSE06 single point with band energies, 3 runs (64 atoms, 8 k-points, spin-polarised): from 40 min (bands at 3 k-points) to 79 min (bands at 15 k-points) on 32 vCPUs (Intel Xeon), summing to 3.2 h.", "PBEsol+U single point, 2 runs (64 atoms, 4 k-points, spin-polarised): 67 to 90 s each on 4 vCPUs (Intel Xeon).", "PBEsol+U search for the lowest filling of the orbitals (64 atoms, 4 k-points, spin-polarised, light settings): 5.5 min on 16 vCPUs (Intel Xeon).", "HSE06 single point with band energies (64 atoms, 8 k-points, bands at 3 k-points, spin-polarised): 4.1 min on 32 vCPUs (Intel Xeon).", "Together these used 293 vCPU-hours and 41 s of an H100.", "Its runs, timed or not, include those on its pure end members."]}}